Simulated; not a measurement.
{"step": "Rh(C2H4)2* → Rh(C2H4)* + C2H4*", "face": "Rh(211)", "about": "Part of a network of reactions for the thermal atomic layer deposition of Rh on itself. The slab was cut from the crystal at rev-vdW-DF2's lattice (a = 3.811 Å), and is 8.4 Å thick, with its lowest 50% of atoms held. It has (111) terraces three atoms wide, between (100) steps. In rev-vdW-DF2's tests of this slab with Cl, CO and an adatom, a finer k-mesh than the energies' moved an energy of adsorption by up to 0.02 eV (1.3%), a wider cell (where the site was the same) by 0.006 eV (0.4%), and more held layers by 0.03 eV (1.7%), where the percentages are of those energies' mean size. The clean slab has no moment in rev-vdW-DF2, but r²SCAN+rVV10 has a magnetic state that is 2 meV an atom lower, which isn't used.", "method": "Plane-wave PAW DFT in our DFT code. rev-vdW-DF2 made the structures and vibrations, from starts that learned potentials proposed, and r²SCAN+rVV10, optB88-vdW and RPBE are single points on those structures. optB88-vdW is close kin to rev-vdW-DF2, so their agreement shows little, and RPBE has no dispersion, so it binds large fragments too weakly. A star marks what is adsorbed. Each fragment is alone in its cell on a clean face, where a film that grows is crowded and rough. Energies are electronic, with no zero-point energy unless they say so. The slab is Rh72, with its lowest 36 atoms held, in a cell of 1.07 nm² by 25 Å, with a dipole correction. Its k-mesh is 2×2 shifted for structures and 3×3 for energies, which are extrapolated from a Gaussian smearing of 0.2 eV. Each energy had a search for lower electronic states. rev-vdW-DF2's also tested for a magnet, and the other methods have spin only where it found one. Wavenumbers are with the slab held still, so by the reduced mass the stretch of a bond to one of its atoms is too low, by up to about half where that atom is much the lighter. Reactants and products are each at their lowest found, and apart, from runs that aren't among those timed here. Atoms count as bonded within 1.22 times the sum of their covalent radii plus 0.1 Å, and hollows of different stacking aren't told apart.", "search": "The learned potential PET-MAD began 32 scans, and refined the lowest, which it also tried at 24 other places. Another learned potential climbed from 32 copies of the lowest tops. DFT tried 5 of the lowest paths, and a lower one may exist. Moves between sites and conformers are taken to be faster than the step. One calculator jumped between all these structures, which is the likely cause of any warning on its trajectory's energy.", "known_errors": ["Against 15 barriers of small molecules on Ru, Rh, Ir and NiAl, derived from measurements (three are those of functionals that match molecular beams, one of them RPBE), the mean absolute error was 0.41 eV (46% of the mean size) in rev-vdW-DF2, 0.50 (55%) in r²SCAN+rVV10, 0.35 (39%) in optB88-vdW and 0.16 (18%) in RPBE. On average rev-vdW-DF2 put the 7 from the gas 0.56 eV (77%) too low, the 5 splittings on the surface 0.29 eV (31%) too low and the 3 recombinations 0.28 eV (22%) too high. In rev-vdW-DF2, 29 differences between them of over 0.2 eV (0.87 on average) were 58% off, and 86% had the right sign. So rev-vdW-DF2 missed our pass mark (0.2 eV and 25%, with differences under 50% off and 85% right in sign). RPBE met it. Trends between faces are barely tested. No measured case had a halogen, a precursor or a large ligand, or was on Mo or a silicide.", "In all 26 whole reactions that were checked against tabulated enthalpies (of metal halides, carbonyls and RuO₄), all four methods put the way from the gaseous precursor to the film too far uphill, by a mean 1.6 to 1.9 eV a molecule (47% to 57% of the mean size). Their spread doesn't show this error, and how it's shared among the steps is unknown.", "A random 162 steps were searched again on PET-MAD alone, about three times as hard and from another seed. In rev-vdW-DF2 its top was over 0.1 eV lower (about 14% of a typical barrier) in 24, and that much higher in 11. Only 10 of the lower ones were converged saddles that lead to the products, and those were at most 0.5 eV lower.", "As a test of the program alone, VASP made r²SCAN+rVV10 single points on the same structures for 1099 steps of smaller fragments without spin. Its barriers differed from our DFT code's by a mean 0.004 eV (0.6% of their mean size), and by at most 0.03."], "outcome": "The top is a saddle that was converged on DFT's forces, with a negative curvature along its mode. DFT relaxations from its two sides gave the structures before and after it. Those could stop at 0.05 eV/Å, so either may be a shelf and no true minimum. The Rh–C distance is already 2.75 Å in the minimum before this saddle, which is past what counts as a bond. ", "reaction_energy_eV": {"rev-vdW-DF2": -0.41, "r²SCAN+rVV10": -0.41, "optB88-vdW": -0.4, "RPBE": -0.6, "range": "0.20 eV, 44% of their mean size (0.01 eV without RPBE)", "signs": "agree"}, "in_rev-vdW-DF2": {"apart": {"Rh(C2H4)2*": "Rh to 5 Rh; C to 2 Rh; H to 1 Rh", "Rh(C2H4)*": "Rh to 5 Rh", "C2H4*": "C to 2 Rh; C to 1 Rh"}, "along_the_path": {"before": {"eV_against_the_top_on_the_structures_mesh": -0.27, "parting_Rh1–C2_Å": 2.75, "bonded": "Rh to 5 Rh; C to 1 Rh (×2); C to 2 Rh; H to 1 Rh"}, "top": {"eV_against_the_top_on_the_structures_mesh": 0.0, "parting_Rh1–C2_Å": 2.6, "bonded": "Rh to 5 Rh; C to 1 Rh (×3)"}, "after": {"eV_against_the_top_on_the_structures_mesh": -0.03, "parting_Rh1–C2_Å": 3.05, "bonded": "Rh to 5 Rh; C to 1 Rh (×3)"}}, "at_the_top": {"bonds_to_the_slab_Å": {"Rh1–Rh(s)": [2.53, 2.58, 2.6, 2.62, 2.67], "C2–Rh(s)": [2.23], "C5–Rh(s)": [2.11], "C8–Rh(s)": [2.15]}, "own_bonds_Å": {"C2–C5": 1.45, "Rh1–C11": 2.05, "C8–C11": 1.48}, "bader_charge_e": -0.21, "bader_charges_e": {"Rh1": 0.15, "C2": -0.18, "C5": -0.1, "C8": -0.14, "C11": -0.12}, "work_function_eV": {"clean": 5.15, "with_it": 4.37}, "d_band_centre_of_the_bonded_atoms_when_clean_eV": -1.76, "largest_move_of_a_slab_atom_Å": 0.21, "wavenumbers_cm-1": "59i 62 88 101 123 131 166 180 190 306 371 409 468 485 534 671 698 832 870 919 936 951 1009 1073 1082 1164 1196 1283 1339 1367 1413 2677 2780 2825 2909 2957 2974 2986 3053", "structure_Å": "Rh1 0.00 0.00 0.75; C2 -1.62 -1.53 2.09; H3 -1.17 -0.73 2.69; H4 -2.73 -1.54 2.21; C5 -0.95 -2.82 2.10; H6 -1.58 -3.71 2.13; H7 -0.04 -2.90 2.71; C8 1.75 2.14 1.58; H9 2.81 1.97 1.86; H10 1.46 3.20 1.82; C11 0.83 1.17 2.22; H12 -0.04 1.61 2.72; H13 1.33 0.40 2.84; Rh(s) -0.99 0.92 -1.39; Rh(s) 1.17 -0.81 -1.40; Rh(s) 1.47 1.73 -0.51; Rh(s) -2.40 -0.85 0.12; Rh(s) -0.29 -2.57 0.11"}}, "doubts": ["Some of these results are doubtful; see the notes after them."], "notes_on_the_results": {"doubts": ["Rh(C2H4)2* has a pose 0.15 eV lower in rev-vdW-DF2 that counts as broken, though its Rh–C distance is only 2.75 Å, so its energy depends on where a bond is taken to end."]}, "run_times": ["a search for a fragment's poses with the learned potential PET-MAD (85 atoms): 1,247 s on 16 vCPUs (Intel Xeon).", "a search for a step's saddles with the learned potential PET-MAD (85 atoms): 1,200 s on 16 vCPUs (AMD EPYC).", "rev-vdW-DF2 search for a saddle and its ends in our DFT code, with the learned potential PET-MAD choosing the steps, 6 runs (85 atoms): 344 to 2,690 s each on 16 vCPUs (AMD EPYC, Intel Xeon).", "rev-vdW-DF2 relaxation of a slab in our DFT code (72 atoms): 34 s on 16 vCPUs (AMD EPYC).", "rev-vdW-DF2 single point on a slab in our DFT code, with a search for lower electronic states, 3 runs (72 to 85 atoms): 25 to 363 s each on 16 vCPUs (AMD EPYC).", "r²SCAN+rVV10 single point on a slab in our DFT code, with a search for lower electronic states, 2 runs (72 to 85 atoms): 122 to 399 s each on 16 vCPUs (AMD EPYC, Intel Xeon).", "optB88-vdW single point on a slab in our DFT code, with a search for lower electronic states, 2 runs (72 to 85 atoms): 38 to 55 s each on 16 vCPUs (AMD EPYC).", "RPBE single point on a slab in our DFT code, with a search for lower electronic states, 2 runs (72 to 85 atoms): 29 to 56 s each on 16 vCPUs (AMD EPYC).", "searches for saddles and their ends with a learned potential, and not DFT (85 atoms): 40 s on one shared H100.", "rev-vdW-DF2 force constants of an adsorbate by finite differences in our DFT code, 3 runs (85 atoms): 1,009 to 1,545 s each on 16 vCPUs (Intel Xeon)."]}